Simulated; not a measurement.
{"formula": "BaAg2BiAs", "space_group": "P4/nmm", "property": "optical response and colour of a metal", "method": {"name": "r²SCAN+rVV10", "program": "dft", "known_error": "In our tests on 21 metals, its reflectance near 633 nm missed the measured one by 4 percentage points in the median, but by 19 to 28 in copper, TiN and AuAl₂, and in an earlier test by 38 in VN."}, "notes": ["The spectrum is that of independent particles, without local fields or spin–orbit coupling. The free electrons' damping isn't calculated, but taken as 0.1 eV. The transitions between bands are smeared by 0.1 eV, and their lifetimes, which would smooth peaks and dips, are left out.", "A reflectance is a flat surface's at normal incidence, and the colour is that of its mirror reflection in daylight. They and ε are means over polarisations. The film is free-standing and has that mean ε, and the sunlight is AM1.5G. The sphere is far smaller than the wavelength, and a value for a range is a mean over photon energy. The dip is the lowest clear local minimum from 390 to 750 nm, and its place is only rough.", "r²SCAN+rVV10 puts the filled d bands of Ag too high, so any transitions from them begin too low, in a true metal by some tenths of an eV.", "The lowest plasmon is taken as the first energy at which ε₁ rises through zero with an ε₂ under 2, or under 5 if that zero is sharp. The strongest peak of energy loss can lie far higher. Over 8 eV ε₁ often grazes zero, so the plasmon can be many eV wide, and another zero could have counted. Its energy hasn't been tested against measurement."], "values": {"unscreened_plasma_energy_of_free_electrons_eV": 4.39, "least_unscreened_plasma_energy_over_polarisations_eV": 1.11, "polarisation_of_plasmon_and_onset": "across c", "lowest_plasmon_eV": 11.51, "interband_onset_eV": null, "reflectance_percent": {"450 nm": 45, "550 nm": 39, "633 nm": 35, "650 nm": 34}, "permittivity_at_633_nm": {"ε1": 9.5, "ε2": 8.6}, "dip_in_reflectance": {"wavelength_nm": 690, "reflectance_percent": 32}, "interband_ε2": {"0.5 eV": 20, "0.75 eV": 20, "1 eV": 10, "1.25 eV": 7.5, "1.5 eV": 5.1, "2 eV": 8.9, "3 eV": 15, "5 eV": 6.3}, "colour_CIELAB": {"L*": 68, "a*": -2, "b*": -7, "C*": 7}, "sunlight_absorbed_by_an_opaque_piece_percent": 50, "daylight_through_a_10_nm_film_percent": 34, "width_of_hyperbolic_range_eV": 0.73, "absorption_of_a_small_sphere_in_water_um2_per_um3": {"400 to 700 nm": 13, "700 to 1350 nm": 11}, "mean_interband_ε2_from_800_to_2500_nm": 13}, "structure": {"origin_choice": 2, "cell": {"a": 4.702, "c": 11.658}, "sites": [["Ba", "2c", 0.25, 0.25, 0.2197], ["Ag", "2a", 0.75, 0.25, 0], ["Ag", "2c", 0.25, 0.25, 0.6577], ["Bi", "2b", 0.75, 0.25, 0.5], ["As", "2c", 0.25, 0.25, 0.8763]], "relaxed_in": "r²SCAN+rVV10", "starting_structure": "a calculated one from the Open Quantum Materials Database"}, "ground_state": {"method": "r²SCAN+rVV10", "program": "dft", "energy_above_hull_meV_per_atom": 20, "magnetic_order": "none"}, "notes_on_the_results": {"notes": ["The free electrons' plasma energy is 4.39 eV (5.3 across c and 1.1 along c). The plasmon is given for light polarised across c, where the crystal conducts best. That polarisation's ε₁ first rises through zero at 1.73 eV, but with an ε₂ of 4.9 that is too damped to count as a plasmon. With such a loss a zero counts only if its width is under a fifth of its energy, and this one's width is 0.42 eV. The lowest zero that is sharp, or has little loss, is the plasmon at 11.51 eV.", "Up to 8 eV, the mean ε₂ of the transitions between bands has local peaks of 28 at 0.6 eV and 15 at 2.8 eV. For light polarised across c, the ε₂ of the transitions between bands is already over 1 at 0.3 eV, the lowest energy that is looked at, so no onset is given. A clear window, in which it stays under 1 just above the plasmon, is looked for only where the plasmon lies under 5 eV.", "At 633 nm, by axis, ε is 3.6 + 7.0i across c and 21 + 12i along c. Depending on the polarisation, it reflects 30% across c and 45% along c, a contrast of 15 points.", "Between 0.5 and 5 eV, a small sphere of it in water absorbs with its most prominent peak at 1.61 eV, where its cross-section for each volume is 24 μm² per μm³ and ε is −3.1 + 4.9i for the polarisation that absorbs most. By 5 eV that cross-section has risen further, to 74. The sphere's plasmon needs ε₁ near −3.5 and a small ε₂.", "From 0.79 eV to 1.52 eV the crystal is hyperbolic: ε₁ is negative for one polarisation and positive for another, and in both larger in size than ε₂. The loss matters least at 1.00 eV, where ε is −25 + 14i across c and 12 + 7.0i along c. Its lower end is set by the positive ε₁, and just beyond it ε is 9.8 + 9.8i along c. Its upper end is set by the negative ε₁, and just beyond it ε is −5.4 + 5.4i across c."]}, "run_times": {"this_property": ["r²SCAN+rVV10 single point with independent-particle optics (10 atoms, 256 k-points, 128-point k-mesh for the optics, 162 bands, k·p interpolation between the k-points): 1.8 min on 4 vCPUs (AMD EPYC)."]}}